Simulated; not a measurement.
{"title": "A matched pair for the selective deposition of HfO₂: Hf(OiPr)₄, with no inhibitor, on oxidised W and on SiO₂", "precursor": "Hf(OiPr)₄ [tetraisopropoxohafnium]", "series": ["Selective deposition: Hf(OiPr)₄ [tetraisopropoxohafnium], with no inhibitor, on two surfaces. The first is each member in turn, and the second is amorphous SiO₂ with 4.1 OH per nm²", "Selective deposition: each precursor, with no inhibitor, on two surfaces. The first is amorphous WO₃ with 4.1 OH per nm² (a model of tungsten's native oxide), and the second is amorphous SiO₂ with 4.1 OH per nm²"], "method": "Plane-wave PAW DFT, on periodic slabs. Learned potentials quenched any glass and proposed the poses and paths, and r²SCAN+rVV10 refined the lowest, so it gives the structures, bond lengths and charges. The other functionals' energies are single points on those structures, with hybrids only where the slab has a gap. A lower pose or path may exist, and only a few sorts of first reaction were searched.", "known_errors": "Such calculations failed our test of whether they predict a measured selectivity. A kinetic rule, which we fixed beforehand, turned their energies into a call of growth on one surface, on the other, or with no selectivity. It was right for 22 of 50 published cases (44%), where always saying “no selectivity” is right for 25. Of the 25 selective cases it got 6 and had 3 backwards, and it called 9 of the other 25 selective. Where all the functionals agreed it was right for 19 of 38. On 24 further cases it got 11, as does that same guess. This tests the slabs, the energies and that rule together, and says nothing of any one energy's accuracy. The simpler comparisons of rates that are given here weren't tested themselves, and neither they nor the methods' agreement should be read as a forecast of whether or where a film grows. Each surface is one small, ideal patch, which is taken to stay as it is. A rate is that of the most reactive site that was found, however scarce, so a face with few such sites can seem as reactive as one with many. Steps, grain boundaries, dirt, later reactions, the precursor's decomposition in the gas and the growth of nuclei are left out, so a ratio of first steps' rates isn't a film's selectivity. This method's transition states missed our check against measurements: r²SCAN+rVV10 put 18 of 19, mostly of small molecules on silicon and metals, lower against the gas than experiments do, and was off by 0.38 eV on average (76% of their mean size, or 3.7 decades in a rate at 250 °C), and rev-vdW-DF2 by 0.30 eV (59%). A second check judged r²SCAN+rVV10's mean errors by pass marks that we fixed beforehand. Its measurements are mostly of small molecules, and its desorptions mostly of weakly bound ones, near 200 K. The 55 free-energy barriers to desorption from metals were 22% off, mostly too high, which passes, but is no better than guessing one value for all (rev-vdW-DF2 was 30% off, mostly too low, and misses). Without Au and Ag r²SCAN+rVV10's error is 32%, which would miss. The 31 on bare oxides and graphite were 18% off, which passes (rev-vdW-DF2 was 29% off, and misses). The 20 prefactors of desorption were 1.5 decades off, mostly too high, which only just passes, but is no better than guessing one value for all. The 16 free-energy barriers to a first reaction on metals were 26% off, mostly too low, which misses (rev-vdW-DF2 was 26% off, mostly too low, and misses). The 14 free-energy barriers to a layer's decomposition on metals were 51% off, mostly too high, which misses, and is no better than guessing one value for all (rev-vdW-DF2 was 50% off, and misses). The worst was four times too high, in a perfect layer that left its fragments no free site, and 3 more layers gave no value. The 10 chances that a precursor reacts at a collision were 4.2 decades off, too high in 8, which misses, and is no better than guessing one value for all (rev-vdW-DF2 was 4.0 decades off, too high in 8, and misses). About half of those references are our estimates from the dose that saturates a face, whereas the calculation is for its best site. The 12 chances that H₂ or CH₄ reacts at a collision with a metal were 1.6 decades off, too high in 12, which passes (rev-vdW-DF2 was 1.0 decades off, too high in 10, and passes). The 43 full layers' densities were 27% off, which misses. On metals the outcome was right for 42 of 43 molecules that react on heating, and 18 of 27 that leave whole, which misses. Another 5 of its slowest cases hadn't ended. No rate was checked for a precursor of Mo, Ru or Hf, on a native oxide, or for any precursor on a layer. The SiO₂ slab isn't in its lowest form. The values here count from the slab as it was prepared, unless they say otherwise.", "definitions": "Energies are electronic ones, in eV, with no zero-point term. A binding energy, a top and a reaction energy count from the surface and the molecule apart, and are negative where they lie lower. A reaction's top is its highest saddle, or what stands in for one, and its products may lie higher still. Its barrier is that top above the whole molecule's bound state, as it's given. No barrier was searched between that state and the gas or a path's start, so the desorption barrier is taken as the binding's size. A reaction's values are those of the site where its path was followed, and its product may lie lower at another. A table of the fastest reaction's rates takes each method's own fastest at each temperature. A star marks what is bound to the surface, and ·H a molecule or ligand that has taken up a hydrogen.", "rates": {"about": "Rates are by transition-state theory, from each named method's energies on r²SCAN+rVV10's structures, with a value for each temperature. The spread is the range of the methods' logarithms. rev-vdW-DF2 and optB88-vdW are close kin, so their agreement shows little. Gases are ideal, with their translation, rigid rotation, symmetry number and spin. Calculated vibrations are r²SCAN+rVV10's harmonic ones, of the whole molecule and of the surface's light atoms that it engages. A small imaginary one counts as real, and any under 50 cm⁻¹ is raised to that. Estimated vibrations come from a rule of ours, which turns a gas's rigid motions into soft vibrations and is fitted to calculated ones, so their prefactors are only typical ones. On 919 calculated states, most of them outside that fit, it misses the free energy's thermal part by 12% on average (about 13-fold in a rate at 280 °C), and by far more with bulky ligands, so it's shifted to match a like calculated state where there is one. Every site is taken to cover 0.2 nm², to match the calculated one, to ignore its neighbours and to trap each molecule that strikes it while it's empty. Desorption follows from that by detailed balance. “At once” marks a constant over kT/h, about 10¹³ s⁻¹, where this theory fails and no spread is given. A reaction's rate is how fast an unreacted site is converted for good, if that were its only reaction. A product can fall back until its by-product leaves, or until a further step uses it up, which is assumed to take a second. Only the time that a site spends unreacted is counted, so a rate can exceed that step's. A reaction with no barrier, whose product lies below the bound molecule, is taken straight from the gas, with no wait as that molecule, so its rate is an upper limit. The rate includes the wait for a molecule, so it can't exceed the collisions, and methods that all reach that limit may still differ on the barrier. Tunnelling, other conformers and a weakly bound molecule's free gliding are left out, so the spread isn't the whole error. These are single steps on an ideal face, and not rates of growth.", "celsius": [150, 250, 350], "pressures_Pa": {"precursor": 10}}, "surfaces": {"oxidised W": {"is": "amorphous WO₃ with 4.1 OH per nm² (a model of tungsten's native oxide)", "note": "This is one patch of 1.5 nm² of one glass, whose sites differ from each other and from other patches'. All of its W is W(VI), where a real native oxide has lower oxides and the metal beneath it, which can take or give electrons.", "slab's_band_edges_from_the_vacuum_eV": {"r²SCAN+rVV10": {"highest_filled": -8.19, "lowest_empty": -5.36}, "HSE06-D3(BJ)": {"highest_filled": -8.97, "lowest_empty": -5.14}}}, "SiO₂": {"is": "amorphous SiO₂ with 4.1 OH per nm²", "note": "This is one patch of 1.5 nm² of one glass, whose sites differ from each other and from other patches'. It has strained small rings, and hollows about 5 Å deep.", "slab's_band_edges_from_the_vacuum_eV": {"r²SCAN+rVV10": {"highest_filled": -8.15, "lowest_empty": -1.93}, "HSE06-D3(BJ)": {"highest_filled": -9.09, "lowest_empty": -1.75}}}}, "precursor_on_the_clean_surfaces": {"oxidised W": {"cell": "1.46 nm², 105 atoms before the gas, 1×1 k-points and 540 eV", "doubts": ["Some of these results are doubtful; see the notes after them."], "whole_molecule": {"held_by": "2 bonds between its O and the face's W and 2 bonds between its Hf and the face's O", "shortest_distances_Å": {"its O to the face's W": 2.03, "its Hf to the face's O": 2.18}, "its_most_stretched_bond": "Hf–O, by 18%", "bader_charge_of_the_bound_molecule_e": 0.28, "binding_energy_eV": {"r²SCAN+rVV10": -2.45, "rev-vdW-DF2": -1.96, "optB88-vdW": -2.53, "HSE06-D3(BJ)": -1.94, "ωB97M-V": -2.44, "spread": "0.59 eV (24%)"}, "vibrations": "calculated", "desorption": {"log10_prefactor_per_second_at_250_C": 23.0, "log10_rate_constant_per_second": {"r²SCAN+rVV10": [-4.6, 0.7, 4.3], "rev-vdW-DF2": [1.2, 5.4, 8.2], "optB88-vdW": [-5.6, -0.1, 3.6], "HSE06-D3(BJ)": [1.5, 5.6, 8.4], "ωB97M-V": [-4.5, 0.8, 4.4], "spread": [7.1, 5.7, 4.8]}}}, "fastest_reaction_by_r²SCAN+rVV10_at_250_C": {"equation": "O–H* + Hf(OiPr)₄ → O–Hf(OiPr)₃* + iPrOH", "doubts": ["Some of these results are doubtful; see the notes after them."], "sort": "exchange of its OiPr with the face's O–H", "reaction_energy_with_the_by_product_in_the_gas_eV": {"r²SCAN+rVV10": -1.61, "rev-vdW-DF2": -1.38, "optB88-vdW": -1.67, "HSE06-D3(BJ)": -1.69, "ωB97M-V": -1.58, "spread": "0.31 eV (19%)"}, "desorption_barrier_of_the_by_product_eV": {"r²SCAN+rVV10": 1.29, "rev-vdW-DF2": 1.11, "optB88-vdW": 1.31, "HSE06-D3(BJ)": 1.28, "ωB97M-V": 1.36, "spread": "0.25 eV (19%)"}, "vibrations": "calculated", "notes_on_the_results": {"doubts": ["No barrier was found on the path to its product, so its rate is an upper limit.", "Bonds other than its own changed too, and the energies include that."]}}, "other_reactions": [{"equation": "Hf(OiPr)₄ → Hf(OiPr)₃* + OiPr*", "doubts": ["Some of these results are doubtful; see the notes after them."], "r²SCAN+rVV10": {"reaction_energy_eV": -1.83}, "notes_on_the_results": {"doubts": ["At 250 °C its product mostly falls back.", "Its reaction energy is that of a lower form of the product, to which no way was calculated."]}}], "notes_on_the_results": {"doubts": ["D3's coefficients for W switch near these structures, by a step of about 0.13 eV for each such atom, so HSE06-D3(BJ)'s values are less sure."]}}, "SiO₂": {"cell": "1.45 nm², 101 atoms before the gas, 1×1 k-points and 540 eV", "whole_molecule": {"held_by": "1 bond between its Hf and the face's O and 2 hydrogen bonds between its O and the face's H", "shortest_distances_Å": {"its Hf to the face's O": 2.4, "its O to the face's H": 1.46}, "its_most_stretched_bond": "Hf–O, by 5%", "bader_charge_of_the_bound_molecule_e": 0.12, "binding_energy_eV": {"r²SCAN+rVV10": -1.68, "rev-vdW-DF2": -1.48, "optB88-vdW": -1.9, "HSE06-D3(BJ)": -1.7, "ωB97M-V": -1.64, "spread": "0.42 eV (25%)"}, "vibrations": "calculated", "desorption": {"log10_prefactor_per_second_at_250_C": 21.3, "log10_rate_constant_per_second": {"r²SCAN+rVV10": [1.7, 5.5, 8.0], "rev-vdW-DF2": [4.1, 7.4, 9.6], "optB88-vdW": [-0.9, 3.3, 6.2], "HSE06-D3(BJ)": [1.5, 5.3, 7.8], "ωB97M-V": [2.2, 5.8, 8.3], "spread": [5.0, 4.1, 3.4]}}}, "fastest_reaction_by_r²SCAN+rVV10_at_250_C": {"equation": "O–H* + Hf(OiPr)₄ → O–Hf(OiPr)₃* + iPrOH", "doubts": ["Some of these results are doubtful; see the notes after them."], "sort": "exchange of its OiPr with the face's O–H", "lengths_at_its_top_Å": {"O–H, parting": 1.12, "H–O, forming": 1.31, "Hf–O, forming": 2.34}, "reaction_energy_with_the_by_product_in_the_gas_eV": {"r²SCAN+rVV10": -1.2, "rev-vdW-DF2": -1.12, "optB88-vdW": -1.41, "HSE06-D3(BJ)": -1.34, "ωB97M-V": -1.22, "spread": "0.29 eV (24%)"}, "desorption_barrier_of_the_by_product_eV": {"r²SCAN+rVV10": 0.94, "rev-vdW-DF2": 0.81, "optB88-vdW": 1.0, "HSE06-D3(BJ)": 0.83, "ωB97M-V": 0.94, "spread": "0.19 eV (20%)"}, "vibrations": "calculated", "log10_prefactor_per_second_at_250_C": 12.2, "notes_on_the_results": {"doubts": ["Another proposed path, which might be lower, came to nothing in DFT."]}}}}, "comparison": {"about": "These are calculated steps on ideal slabs, and no forecast of whether or where a film grows, even where the methods agree. A rule that we built on such steps called 22 of 50 published cases of selective deposition rightly (44%), where always saying “no selectivity” gets 25. What follows comes from the same states as the rates above. The precursor's uptake is how often an empty site gains it for at least a second. Where the bound molecule stays that long, every collision is assumed to count, less any that a calculated saddle before that state turns back. Otherwise it's the collisions times the chance of its likeliest reaction that leaves its central atom there. It has a range where a product can fall back or carry that atom off, or where the whole molecule, if it ignored its neighbours, would fill most sites but leaves within a second, as the further step that uses that state up takes a second or no time. Where r²SCAN+rVV10 has a by-product leave within that second, its calculated exit is the further step, and gives no range.", "log10_of_the_precursor's_uptake_on_oxidised W_over_that_on_SiO₂": {"r²SCAN+rVV10": [0.0, 0.0, 0.0], "rev-vdW-DF2": [0.0, 0.0, 0.2], "optB88-vdW": [0.0, 0.0, 0.0], "HSE06-D3(BJ)": [0.0, 0.0, 0.0], "ωB97M-V": [0.0, 0.0, 0.0], "spread": [0.0, 0.0, 0.2]}, "at_250_C": "By r²SCAN+rVV10, on oxidised W the precursor is taken up by reacting (O–H* + Hf(OiPr)₄ → O–Hf(OiPr)₃* + iPrOH), at about 10^4 s⁻¹. On oxidised W DFT didn't search for a barrier on the way to that path's start, so the rate may be too high. On SiO₂ the precursor is taken up by reacting (O–H* + Hf(OiPr)₄ → O–Hf(OiPr)₃* + iPrOH), at about 10^4 s⁻¹. Its calculated uptake is within tenfold on the two by all 5 methods. It's over 1 s⁻¹ on both by all 5 methods."}, "run_times": {"about": "Measured hours of all the calculations that this pair draws on, most of which other records share. A card is a GPU.", "programs": ["dft", "dft", "PET-MAD-S 1.6.0", "dft-python", "simple-dftd3 1.7"], "r²SCAN+rVV10": {"core_hours": 416.01}, "rev-vdW-DF2": {"core_hours": 9.25}, "optB88-vdW": {"core_hours": 6.18}, "HSE06-D3(BJ)": {"core_hours": 27.23, "card_hours": 0.04}, "ωB97M-V": {"core_hours": 128.3, "card_hours": 0.09}, "searches, and other runs": {"core_hours": 182.06, "card_hours": 0.12}}}